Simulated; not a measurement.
{"material": "amorphous Ti₅₃Zr₄₇", "nominal_atomic_percent": {"Ti": 53.0, "Zr": 47.0}, "how_its_cells_were_made": "The learned potential PET-MAD-S 1.6 cooled 6 melts of about 100 atoms (starting temperature 1600 to 1800 K) at 14 to 130 K/ps, with its pressure corrected to DFT's, to 45% of their starting temperature, and then to 300 K in a few ps. VASP, in r²SCAN at one k-point, without spin, then relaxed each glass's atoms and volume at 0 K. So fast a quench leaves more disorder than a real glass has, and the composition may really crystallise or unmix.", "cell": "Number 6 of 6. One cell's values scatter about the glass's.", "atoms_in_the_cell": {"Ti": 53, "Zr": 47}, "structure": {"method": "A learned potential's quench, relaxed in r²SCAN by VASP.", "cubic_cell_side_angstrom": 12.629, "positions_angstrom": {"Ti": [[10.19, 11.95, 7.05], [3.74, 4.33, 5.87], [0.04, 6.97, 8.92], [5.96, 11.06, 3.49], [6.44, 0.32, 0.78], [11.24, 4.23, 5.18], [9.32, 11.04, 12.39], [1.54, 0.95, 0.94], [0.05, 10.08, 3.17], [4.03, 0.25, 2.37], [4.02, 1.98, 4.46], [1.26, 3.12, 5.12], [11.07, 0.97, 11.94], [5.77, 1.02, 10.46], [5.4, 7.99, 8.8], [3.11, 0.25, 9.17], [12.53, 2.53, 10.36], [10.01, 3.5, 11.46], [6.77, 1.0, 3.48], [2.38, 0.72, 6.47], [11.9, 7.69, 4.49], [2.24, 10.87, 1.48], [8.07, 11.93, 9.91], [8.4, 1.22, 11.61], [7.39, 3.14, 9.49], [0.04, 10.97, 5.88], [10.73, 6.47, 6.78], [6.27, 10.94, 11.53], [7.52, 0.77, 7.73], [4.81, 3.82, 10.37], [2.27, 2.92, 2.5], [1.33, 4.88, 10.16], [5.97, 5.13, 7.82], [3.85, 12.61, 12.24], [2.54, 2.42, 11.14], [7.64, 8.69, 3.85], [12.03, 1.41, 6.19], [3.3, 5.39, 8.35], [10.95, 12.14, 4.25], [9.55, 6.57, 4.13], [1.19, 7.73, 11.36], [1.06, 0.02, 11.15], [0.66, 9.78, 9.41], [8.63, 4.05, 3.95], [5.24, 8.38, 11.64], [3.68, 6.39, 10.83], [11.79, 5.63, 11.59], [0.71, 8.59, 6.8], [4.82, 10.45, 1.07], [12.48, 3.15, 0.36], [7.88, 11.79, 5.3], [8.07, 10.41, 7.64], [2.64, 8.07, 8.86]], "Zr": [[1.11, 5.82, 6.37], [6.55, 2.74, 5.76], [7.32, 3.69, 12.6], [9.53, 5.87, 9.46], [9.0, 6.53, 12.32], [11.86, 2.33, 3.1], [10.04, 8.88, 2.05], [1.99, 5.02, 0.31], [9.16, 1.95, 1.64], [6.66, 6.06, 10.48], [5.76, 9.51, 5.9], [2.84, 10.49, 7.31], [1.28, 0.2, 3.86], [5.07, 5.63, 0.49], [4.48, 2.53, 0.6], [0.52, 5.19, 3.2], [10.72, 11.35, 10.05], [10.97, 8.4, 11.34], [0.01, 10.32, 12.39], [5.49, 11.06, 8.8], [7.33, 9.03, 0.87], [8.79, 4.25, 6.99], [7.93, 7.56, 7.21], [8.51, 11.52, 2.4], [9.92, 9.58, 5.29], [1.89, 7.96, 4.12], [11.59, 12.27, 1.61], [7.51, 6.12, 2.19], [10.04, 1.74, 8.91], [9.34, 1.66, 5.17], [11.69, 4.16, 8.13], [2.9, 7.91, 1.12], [3.48, 5.48, 3.2], [10.64, 9.11, 8.09], [10.51, 4.95, 1.73], [1.77, 2.84, 8.08], [6.57, 6.01, 5.04], [5.08, 8.06, 3.11], [3.92, 7.3, 6.27], [8.05, 8.95, 10.25], [4.77, 2.29, 7.9], [5.9, 3.61, 2.89], [3.1, 10.23, 10.9], [12.49, 7.56, 1.38], [5.09, 12.42, 5.93], [0.29, 12.6, 8.42], [3.22, 10.56, 4.26]]}}, "density": {"method": "The volume that VASP's r²SCAN gave after the learned potential's quench.", "known_error": "Against 31 measured amorphous metals it was 3% high on average, and its root-mean-square error in a change was 9%.", "g_per_cm3": 5.63}, "resistivity": {"method": "Calculated by the Kubo–Greenwood formula, in r²SCAN without spin, by our plane-wave PAW DFT code, at 500 eV on a shifted 3×3×3 mesh. The formula's delta function is broadened to a half-width of 0.1 eV at 1/e of its height. The conductivity is averaged over the axes. The structure is VASP's relaxed one, with no thermal motion, so the temperature enters only by the Fermi function. Spin–orbit coupling, localisation beyond the cell, and a real sample's impurities, voids and surfaces are left out.", "known_error": "It narrowly missed our bar on 93 measured amorphous metals with under 40% of Mn, Fe and Co. It was about 10% low on average, and the root-mean-square error of the logarithm was 26% (32% among films), against 53% for one constant. By a split made afterwards, the 71 that are based on transition metals give 21% against 28%, with 83% of clearly different pairs in the right order, where our bar is 85%. All ten that measure over 300 µΩ cm came out at 0.4 to 0.7 of that. Only one of the 93 held nitrogen, and none was a boride or phosphide of an early transition metal.", "at_300_k_microohm_cm": 160.0, "at_other_broadenings_microohm_cm": {"0.05 eV": 156.0, "0.2 eV": 153.0, "0.4 eV": 147.0}, "notes_on_the_results": {"cautions": ["Among the checked alloys that were calculated at 100 to 200 µΩ cm, one constant did as well as this method (22%), so a small difference from another such alloy may not be real."]}}, "density_of_states": {"method": "Our sums over the same levels, in r²SCAN without spin, by our plane-wave PAW DFT code, each broadened by exp(−x²/s²) with s = 0.15 eV, and counting both spins.", "known_error": "It wasn't checked against measurements. A measured Sommerfeld coefficient is larger than the bare one, by the electrons' coupling to vibrations and spins.", "at_the_fermi_level_per_ev_and_atom": 1.3}, "run_times": ["r²SCAN ground state and Kubo–Greenwood sums in our DFT code (100 atoms): 388 s on 16 vCPUs (AMD EPYC)."]}